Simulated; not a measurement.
{"formula": "BaAu2Sn4", "space_group": "P4_2/mnm", "property": "optical response and colour of a metal", "method": {"name": "r²SCAN", "program": "dft", "known_error": "In our tests on 21 metals, its reflectance near 633 nm missed the measured one by 4 percentage points in the median, but by 19 to 28 in copper, TiN and AuAl₂, and in an earlier test by 38 in VN."}, "notes": ["The spectrum is that of independent particles, without local fields or spin–orbit coupling. The free electrons' damping isn't calculated, but taken as 0.1 eV. The transitions between bands are smeared by 0.1 eV, and their lifetimes, which would smooth peaks and dips, are left out.", "A reflectance is a flat surface's at normal incidence, and the colour is that of its mirror reflection in daylight. They and ε are means over polarisations. The film is free-standing and has that mean ε, and the sunlight is AM1.5G. The sphere is far smaller than the wavelength, and a value for a range is a mean over photon energy.", "r²SCAN puts the filled d bands of Au too high, so any transitions from them begin too low, in a true metal by some tenths of an eV.", "The lowest plasmon is taken as the first energy at which ε₁ rises through zero with an ε₂ under 2, or under 5 if that zero is sharp. The strongest peak of energy loss can lie far higher. Over 8 eV ε₁ often grazes zero, so the plasmon can be many eV wide, and another zero could have counted. Its energy hasn't been tested against measurement.", "The remaining notes are on the crystal's structure and ground state.", "r²SCAN puts grey tin, the reference for Sn, about 0.1 eV per atom too far below white tin, the metal (against the real difference in Mehl et al., arXiv:2010.07168). So a metal's formation energy can be about 0.1 eV too high for each Sn atom, as our fit to measured intermetallics also finds, with a wide scatter. That changes its energy above the hull only where elemental Sn is a competing phase."], "values": {"unscreened_plasma_energy_of_free_electrons_eV": 4.66, "least_unscreened_plasma_energy_over_polarisations_eV": 4.17, "polarisation_of_plasmon_and_onset": "across c", "lowest_plasmon_eV": 11.94, "interband_onset_eV": null, "reflectance_percent": {"450 nm": 68, "550 nm": 70, "633 nm": 69, "650 nm": 69}, "permittivity_at_633_nm": {"ε1": -14, "ε2": 28}, "interband_ε2": {"0.5 eV": 83, "0.75 eV": 58, "1 eV": 53, "1.25 eV": 37, "1.5 eV": 38, "2 eV": 27, "3 eV": 13, "5 eV": 4.8}, "plasmonic_quality_−ε1/ε2_at_633_nm": 0.51, "colour_CIELAB": {"L*": 87, "a*": 0, "b*": 1, "C*": 1}, "sunlight_absorbed_by_an_opaque_piece_percent": 30, "daylight_through_a_10_nm_film_percent": 17, "width_of_hyperbolic_range_eV": 0.0, "absorption_of_a_small_sphere_in_water_um2_per_um3": {"400 to 700 nm": 12, "700 to 1350 nm": 3.5}, "mean_interband_ε2_from_800_to_2500_nm": 51}, "structure": {"cell": {"a": 8.966, "c": 4.617}, "sites": [["Ba", "2a", 0, 0, 0], ["Au", "4f", 0.2856, 0.2856, 0], ["Sn", "8i", 0.1716, 0.5806, 0]], "relaxed_in": "r²SCAN", "starting_structure": "a calculated one from the Alexandria database"}, "ground_state": {"method": "r²SCAN", "program": "dft", "energy_above_hull_meV_per_atom": 116, "magnetic_order": "none"}, "notes_on_the_results": {"notes": ["The free electrons' plasma energy is 4.66 eV (4.9 across c and 4.2 along c). The plasmon is given for light polarised across c, where the crystal conducts best. With the transitions between bands, the lowest plasmon lies at 11.94 eV, where that polarisation's ε₁ rises through zero and ε₂, with the free electrons' part, is 0.60.", "For light polarised across c, the ε₂ of the transitions between bands is already over 1 at 0.3 eV, the lowest energy that is looked at, so no onset is given. A clear window, in which it stays under 1 just above the plasmon, is looked for only where the plasmon lies under 5 eV.", "At 633 nm, depending on the polarisation, it reflects 72% across c and 63% along c, a contrast of 9 points.", "The absorption of a small sphere of it in water has no strong, clear peak between 0.5 and 5 eV, but rises to 110 μm² per μm³ by 5 eV. The sphere's plasmon needs ε₁ near −3.5 and a small ε₂."]}, "run_times": {"this_property": ["r²SCAN single point with independent-particle optics (14 atoms, 160 k-points, 80-point k-mesh for the optics, 218 bands, k·p interpolation between the k-points): 2.8 min on 4 vCPUs (Intel Xeon)."]}}